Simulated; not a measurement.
{"formula": "NpOs2", "space_group": "Fd-3m", "property": "surface energy and work function", "of": {"face": "(1 0 0)", "terminations": ["2 Os, with Np at 0.94 Å beneath it as cut", "Np, with 2 Os at 0.94 Å beneath it as cut"]}, "method": {"name": "r²SCAN on a slab", "program": "dft", "known_error": "In our r²SCAN tests on four faces of Fe and Ni, work functions were 0.25 to 1.0 eV too low, and Fe's mean surface energy matched measurement; other magnets' are untested."}, "notes": ["The slab was started in the crystal's magnetic order, and no other was tried at the face.", "Its f electrons can settle in other orbitals than the crystal's, which isn't checked directly. In our tests that moved a metal's surface energy by about 0.1 J/m², and made an oxide's far too high.", "The surface stress is rough: in our test on one face of a metal, it went from 0.8 to 1.9 N/m with the mesh and the thickness.", "The moments are sizes, for each element's outermost atoms, however deep those lie. Each is within a sphere whose radius is about 0.4 of its atom's shortest bond, so a change in that bond at the face changes the value by that alone.", "The cut breaks 35.1 Np–Os (3.13 Å), 14.0 Os–Os (2.67 Å) and 7.0 Np–Np (3.27 Å) bonds per nm², for the two new faces together.", "The slab's two sides differ, so its energy and stress are their means, and any pair of numbers is in the order of the terminations.", "The slab is bare and stoichiometric. A learned potential (PET-OMat) chose its cut and starting positions, from which r²SCAN relaxed it, with its middle held. A reconstruction may have been missed, and no other thickness was tried.", "The values leave out spin–orbit coupling.", "The remaining notes are on the crystal's structure and ground state.", "A real form can lie above another if it is made at high pressure or temperature. DFT can also misrank two forms, as r²SCAN puts rutile above anatase, and hcp Co above bcc.", "A partly filled 5f shell has several states in r²SCAN, and a calculation can end in one that is up to 0.1 eV per atom above the lowest, with another gap and another ranking of the magnetic orders. In our tests, r²SCAN's volumes for metals with moments on uranium, plutonium or americium ran from 6% too small to 15% too large.", "The ground state's moments on neptunium are the spins alone, without the orbital moments that spin–orbit coupling brings. The real moments on neptunium, and their order, may be quite different, and in many such metals they vanish.", "DFT can miss strong correlation in the 5f bands of neptunium, so the real states at the Fermi level may be quite different.", "r²SCAN can give a metal moments that are too large, or that the real one lacks, and can choose the wrong order."], "caution": "Some of these results are doubtful; see the notes after them.", "structure": {"origin_choice": 2, "cell": {"a": 7.554}, "sites": [["Np", "8a", 0.125, 0.125, 0.125], ["Os", "16d", 0.5, 0.5, 0.5]], "relaxed_in": "r²SCAN", "starting_structure": "a measured one from the Crystallography Open Database", "slab": {"atoms": 18, "thickness_A": 11.3, "surface_cell": {"a": 5.34, "b": 5.34, "gamma": 90.0}}}, "values": {"mean_surface_energy_J_per_m2": 2.43, "work_function_eV": [4.45, 3.27], "mean_tensile_surface_stress_averaged_over_directions_N_per_m": 1.9, "outer_atoms_move_out_from_slab_middle_A": [{"Os": -0.28}, {"Np": -0.16}], "moment_within_spheres_of_topmost_atoms_μB": [{"Os": 0.36, "Np": 3.49}, {"Os": 0.35, "Np": 3.8}], "their_moment_within_spheres_in_the_crystal_μB": [{"Os": 0.33, "Np": 3.43}, {"Os": 0.33, "Np": 3.43}]}, "ground_state": {"method": "r²SCAN", "program": "dft", "energy_above_hull_meV_per_atom": 14, "magnetic_order": "ferromagnetic"}, "notes_on_the_results": {"notes": ["The final run leaves forces of up to 0.39 eV/Å, so the slab isn't fully relaxed.", "The final run lies 0.05 J/m² above the end of the relaxation, so it may be in another state of its spins or orbitals, in which the atoms weren't relaxed.", "Another cut of this face gives 2.33 J/m².", "Another cut of this face gives 2.51 J/m².", "The remaining notes are on the crystal's structure and ground state.", "The crystal lies 14 meV per atom above another structure of this formula, one built by analogy with a form of CeOs₂, in space group P6_3/mmc."]}, "run_times": {"this_property": ["The learned potential PET-OMat, screening and relaxations of candidate slabs, 3 runs (at most 96 atoms): from 42 s (1 face) to 5.8 min (7 faces) on 16 vCPUs (AMD EPYC), summing to 7.6 min.", "r²SCAN relaxation in a fixed cell, with its SCF unconverged, 3 runs (spin-polarised, cell with vacuum): from 26 min (30 atoms, 28 k-points) to 7.3 h (60 atoms, 16 k-points, 3 steps) on 16 vCPUs (AMD EPYC), summing to 9.2 h.", "r²SCAN relaxation in a fixed cell, unfinished (30 atoms, 28 k-points, spin-polarised, cell with vacuum): 5.0 h on 32 vCPUs (AMD EPYC).", "r²SCAN relaxation in a fixed cell, out of memory (60 atoms, 16 k-points, spin-polarised, cell with vacuum): 6 s on 32 vCPUs (AMD EPYC).", "r²SCAN relaxation in a fixed cell, 6 runs (spin-polarised, cell with vacuum): from 3.9 min (18 atoms, 49 k-points, 5 steps) to 2.6 h (36 atoms, 28 k-points, 13 steps) on 16 vCPUs (AMD EPYC), summing to 6.3 h.", "r²SCAN single point, 6 runs (spin-polarised): from 2.3 min (18 atoms, 121 k-points, cell with vacuum) to 98 min (36 atoms, 64 k-points, cell with vacuum) on 16 vCPUs (AMD EPYC), summing to 2.4 h.", "r²SCAN single point, 2 runs (6 atoms, spin-polarised): 4.5 min (1,815 k-points) and 6.2 min (2,178 k-points) on 4 vCPUs (AMD EPYC).", "r²SCAN single point, 2 runs (spin-polarised, cell with vacuum): 19 min (18 atoms, 121 k-points) and 74 min (36 atoms, 66 k-points) on 32 vCPUs.", "r²SCAN single point, with its SCF unconverged (36 atoms, 66 k-points, spin-polarised, cell with vacuum): 76 min on 16 vCPUs (AMD EPYC).", "Together these used 519 vCPU-hours.", "These runs were for 8 cuts of its faces together."]}}